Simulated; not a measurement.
{"formula": "La5Pb3As", "space_group": "P6_3/mcm", "property": "optical response and colour of a metal", "method": {"name": "r²SCAN", "program": "dft", "known_error": "In our tests on 21 metals, its reflectance near 633 nm missed the measured one by 4 percentage points in the median, but by 19 to 28 in copper, TiN and AuAl₂, and in an earlier test by 38 in VN."}, "notes": ["The spectrum is that of independent particles, without local fields or spin–orbit coupling. The free electrons' damping isn't calculated, but taken as 0.1 eV. The transitions between bands are smeared by 0.1 eV, and their lifetimes, which would smooth peaks and dips, are left out.", "A reflectance is a flat surface's at normal incidence, and the colour is that of its mirror reflection in daylight. They and ε are means over polarisations. The film is free-standing and has that mean ε, and the sunlight is AM1.5G. The sphere is far smaller than the wavelength, and a value for a range is a mean over photon energy.", "r²SCAN misplaces the f levels of La, so the transitions from or to them are unreliable."], "caution": "Some of these results are doubtful; see the notes after them.", "values": {"unscreened_plasma_energy_of_free_electrons_eV": null, "polarisation_of_plasmon_and_onset": "none, as they are those of the mean ε", "lowest_plasmon_eV": null, "interband_onset_eV": null, "reflectance_percent": {"450 nm": 41, "550 nm": 47, "633 nm": 46, "650 nm": 45}, "permittivity_at_633_nm": {"ε1": 8.9, "ε2": 17}, "interband_ε2": {"0.5 eV": 25, "0.75 eV": 28, "1 eV": 28, "1.25 eV": 15, "1.5 eV": 14, "2 eV": 17, "3 eV": 12, "5 eV": 8.2}, "colour_CIELAB": {"L*": 74, "a*": -1, "b*": 5, "C*": 5}, "sunlight_absorbed_by_an_opaque_piece_percent": 54, "daylight_through_a_10_nm_film_percent": 27, "width_of_hyperbolic_range_eV": 0.0, "absorption_of_a_small_sphere_in_water_um2_per_um3": {"400 to 700 nm": 14, "700 to 1350 nm": 5.4}, "mean_interband_ε2_from_800_to_2500_nm": 23}, "structure": {"cell": {"a": 9.68, "c": 7.417}, "sites": [["La", "4d", "1/3", "2/3", 0], ["La", "6g", 0.2415, 0, 0.25], ["Pb", "6g", 0.5988, 0, 0.25], ["As", "2b", 0, 0, 0]], "relaxed_in": "r²SCAN", "starting_structure": "a calculated one from the Materials Project"}, "ground_state": {"method": "r²SCAN", "program": "dft", "energy_above_hull_meV_per_atom": 16, "magnetic_order": "none"}, "notes_on_the_results": {"notes": ["In this method it is a semimetal, whose few free carriers depend on how the Fermi level is smeared. Their plasma energy comes out about 0.7 eV (0.6 across c and 0.8 along c), which is too rough to count as a value, and the plasmon gets none either.", "Up to 8 eV, the mean ε₂ of the transitions between bands has local peaks of 30 at 0.8 eV, 18 at 2.1 eV and 15 at 4.2 eV. It is already over 1 at 0.3 eV, the lowest energy that is looked at, so no onset is given.", "At 633 nm, depending on the polarisation, it reflects 44% across c and 48% along c, a contrast of 3 points by the unrounded values.", "The absorption of a small sphere of it in water has no strong, clear peak between 0.5 and 5 eV, but rises to 65 μm² per μm³ by 5 eV. The sphere's plasmon needs ε₁ near −3.5 and a small ε₂.", "From 3.93 eV to 4.21 eV, ε₁ is negative for one polarisation and positive for another, and that is the widest of several such stretches. But to count as hyperbolic it has to be larger in size than ε₂ in both, and no such range is 0.05 eV wide. Within that stretch it comes nearest at 4.09 eV, where ε is 2.5 + 16i across c and −2.1 + 13i along c.", "The remaining notes are on the crystal's structure and ground state.", "The ground state's bands, in r²SCAN, touch or overlap only slightly, and that functional can close a real gap.", "Spin–orbit coupling takes the ground state's density of states at the Fermi level from 0.15 to 0.18 per eV per atom."]}, "run_times": {"this_property": ["r²SCAN single point with independent-particle optics (18 atoms, 150 k-points, 393 bands, k·p interpolation between the k-points): 5.4 min on 4 vCPUs (AMD EPYC)."]}}